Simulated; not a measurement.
{"formula": "Cs4PbBr6", "space_group": "R-3c", "property": "the optical frequencies, with the atoms that move in each", "method": {"name": "lattice dynamics at Γ, starting from the crystal as relaxed in AM05", "program": "VASP 6.6.1", "run_in": "AM05", "as_run": ["VASP calculated the vibrations at Γ from displacements in AM05, for the relaxed crystal."], "in_general": "The harmonic frequencies at the zone centre of the primitive cell are calculated in the ground state's own method and magnetic order, for a metal or an insulator. They leave out the longitudinal shift, anharmonicity and the rest of the zone, so they can't show that a crystal is stable. Against 15 or more crystals' measurements, r²SCAN's and HSE06's highest frequency was typically 2 or 3% off, more if soft. Our DFT code gives the force constants, or VASP the forces on displaced atoms, from which our own scripts take them. The scripts impose the crystal's symmetry and the acoustic sum rule, and find the modes."}, "notes": ["VASP calculated the vibrations at Γ from displacements in AM05, for the relaxed crystal."], "caution": "Some of these results are doubtful; see the notes after them.", "values": {"lowest_optical_vibration_at_Γ_in_cm⁻¹": 19, "highest_vibration_at_Γ_without_the_longitudinal_shift_in_cm⁻¹": 117}, "structure": {"cell": {"a": 13.945, "c": 17.405}, "sites": [["Cs", "6a", 0, 0, 0.25], ["Cs", "18e", 0.3767, 0, 0.25], ["Pb", "6b", 0, 0, 0], ["Br", "36f", 0.029, 0.19, 0.3991]], "relaxed_in": "AM05", "starting_structure": "a measured one from the Crystallography Open Database"}, "notes_on_the_results": {"notes": ["Optical vibrations at Γ in cm⁻¹, each with the element that has the largest share of its kinetic energy: 19 (×2, 66% Cs), 28 (86% Cs), 30 (×2, 39% Br), 32 (53% Cs), 33 (×2, 72% Cs), 34 (65% Cs), 35 (44% Br), 35 (×2, 98% Cs), 37 (×2, 57% Cs), 38 (75% Cs), 39 (57% Br), 39 (×2, 79% Cs), 42 (54% Cs), 43 (×2, 91% Cs), 43 (59% Cs), 43 (86% Br), 47 (×2, 57% Cs), 47 (65% Br), 49 (×2, 93% Br), 49 (×2, 81% Cs), 50 (56% Cs), 50 (87% Br), 53 (×2, 76% Br), 56 (×2, 87% Br), 57 (×2, 71% Br), 60 (77% Cs), 64 (×2, 85% Br), 67 (×2, 93% Br), 70 (×2, 77% Br), 71 (×2, 82% Br), 75 (55% Br), 78 (100% Br), 78 (100% Br), 82 (55% Cs), 86 (×2, 54% Pb), 90 (44% Pb), 95 (53% Pb), 96 (×2, 100% Br), 99 (×2, 52% Br), 102 (×2, 96% Br), 116 (99% Br), 117 (100% Br). In a polar crystal these are the transverse frequencies.", "The lowest frequency is too near zero to tell whether the crystal would distort, since for such a vibration a real one under 20 cm⁻¹ can't be told from an imaginary one.", "Each element's frequency in cm⁻¹, if one of its atoms moved in every primitive cell, all in step, with the other atoms held, as a root mean square over sites and directions: Cs 46, Pb 70 and Br 69. The root mean square of all the frequencies at Γ, with the three acoustic ones as zero, is 62 cm⁻¹."], "on_the_method": {"caveats": ["The lowest frequency is too near zero to tell whether the crystal would distort, since for such a vibration a real one under 20 cm⁻¹ can't be told from an imaginary one."]}}, "run_times": {"this_calculation": ["VASP, AM05 forces in one displaced cell for Γ phonons, 11 runs (22 atoms, 3×3×3 k-mesh): 4.7 to 6.3 min each on 16 vCPUs, summing to 60 min."]}}